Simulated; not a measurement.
{"film": "amorphous In–Ga oxide (In:Ga = 1:2)", "defect": "an oxygen vacancy", "method": "Plane-wave PAW DFT in VASP 6.6.1, with the potentials In_d, Ga_d_GW, Zn, O and H, at 450 eV, in a periodic amorphous cell of about 72 metal atoms, made self-consistent at the one k-point (¼, ¼, ¼). Each run begins with a rough one in PBEsol, which in a charged cell gives a BRMIX warning, as it starts from neutral atoms. Every run is a single point at a structure that r²SCAN relaxed in our DFT code, in a cell that a learned potential had quenched. A defect's structure is a minimum from a search about one site. It needn't be the lowest there, nor its charge the stable one. The cell has one defect for about 100 O, and a uniform background cancels any charge. Its O are matched to the perfect film's by the least movement, which also names any vacant site, and a distance from the defect is from the nearest of that site and its H. The O K edge is the absorption of X-rays by one O's 1s electron, in the dipole approximation, as the mean of three polarisations. The cell is made self-consistent, without spin, with a whole 1s electron or half of one taken from that O and from the cell, in the meta-GGA r²SCAN or LAK. With that density held, the empty levels are found at four special k-points. A line's energy is its level, plus the cost in total energy of the whole hole in the same functional, plus one constant for each method, which puts crystalline ZnO's highest peak at 537.6 eV, the median of seven published spectra, which span 1.1 eV. Lines are Gaussians, 1 eV wide at half height, and there are no vibrations or excitations of a second electron. Everything is for 528 to 548 eV. The edge is where the cross-section first reaches 0.25 Mb, the mean energy is weighted by it, and a peak is a maximum that stands out by 3% of the highest. An initial-state shift is the depth of r²SCAN's 1s level with no hole, less the mean in the perfect cell. For that, the levels of the half of the atoms that lie furthest from the defect are aligned with the perfect cell's. The O is the hydroxyl's, or at a vacancy the one within 4 Å whose level the vacancy changes most, up or down. It's compared with the O at the same site of the perfect film. A film's spectrum would be the mean over all its O. The initial-state shifts aren't corrected for the charged defect's periodic images or background. In, Ga and Zn count as bonded to O within 2.65, 2.35 and 2.5 Å, and to H within 2.45, 2.2 and 2.25, and H to O within 1.3.", "film's_making": "The film is modelled by 8 cubic, periodic and stoichiometric cells of 180 atoms, with no surface and no hydrogen of their own. A learned potential cooled each from a melt, at 10 K/ps from 1,900 to 700 K, at no pressure. r²SCAN relaxed the cells to zero pressure, though a cube keeps a shear stress of about 1 GPa, and aged them: it put a vacancy (neutral, and +2) or a proton at each O, or a hydride beside each metal atom, relaxed, undid that and relaxed again, and kept any form that was over 0.04 eV lower with no O–O or metal–metal bond. A wider search can still find lower ones. A sputtered or ALD film isn't made so, and its structure may differ.", "known_errors": "At three sites in r²SCAN with a whole hole, a 3×3×3 mesh in place of the four k-points changed the cross-section by 1% on average, and moved the edge and peaks by at most 0.1 eV, though a faint peak can come or go. No larger cell was tried, and no second code has repeated a spectrum.", "lab_check": "Six measured peaks of crystalline β-Ga₂O₃, In₂O₃ and Mg(OH)₂ were compared with our nearest ones. On the scale that we had fixed beforehand, from the highest peaks of ZnO and MgO, r²SCAN's with a whole hole were 1.0 eV off on average, or 30% of the peaks' spacing, which misses our bar of 15%. That matched different peaks of MgO, so after seeing the spectra we set the scale here on ZnO alone. On it the miss is 0.5 eV (15%) with a whole hole in either functional, which is no fresh test. Half a hole does as well on the oxides, but gives no separate first peak in the hydroxide. The heights weren't checked, and we found no measured spectrum of a film like these or of a defect.", "series": "O K edges: oxygen vacancies in amorphous In–Ga oxide (In:Ga = 1:2)", "cell": {"name": "cell 1, site 165", "atoms_with_no_defect": "In24 Ga48 O108", "side_Å": 13.02, "film's_density_g/cm³": 5.82}, "charge": "+2", "metals_about_the_vacant_site_in_the_perfect_film": "InGa2", "atoms_within_4_Å_of_the_defect_or_described_below,_by_their_numbers_in_this_cell,_xyz_in_Å": "the vacant site: 0.00 0.00 0.00; O 97: 0.53 0.50 1.21; O 100: -1.49 -0.53 -0.41; Ga 36: -0.84 -0.79 1.31; Ga 59: 0.06 1.90 0.19; In 17: -0.30 -0.13 -2.22; O 84: 0.19 1.87 -1.67; O 147: -2.10 0.32 2.18; O 141: 1.99 -0.39 -2.32; O 109: -1.75 2.53 0.11; O 156: 1.74 -2.56 0.20; In 1: 2.43 0.18 2.13; O 102: 3.24 -0.20 0.13; O 129: -0.27 -2.26 -2.35; O 120: -1.12 -2.32 2.27; O 163: 1.32 -1.45 2.82; Ga 34: 2.86 -1.61 -1.16; O 76: 1.17 3.29 0.60; Ga 40: -3.01 1.65 1.24; Ga 30: 0.68 -3.53 -1.07; O 142: -2.23 0.30 -3.02; In 19: -3.53 -0.22 -1.40; O 103: -1.19 -3.71 -0.39", "about_this_form": ["A wider search in r²SCAN has since found a lower form at this site and charge."], "O": "atom 97", "is": "the most changed O within 4 Å", "neighbours_(and_how_many_O_each_metal_has)": "Ga at 1.80 Å (4 O), Ga at 1.88 Å (4 O), In at 2.13 Å (5 O)", "from_the_defect_Å": 1.42, "in_the_perfect_film": "Ga at 1.86 Å (4 O), Ga at 1.88 Å (5 O), In at 2.10 Å (5 O)", "moved_from_there_Å": 1.4, "initial-state_shift_in_r²SCAN_eV": 0.41, "of_which_the_change_from_the_perfect_film_eV": 0.62, "absorption_in_the_perfect_film": {"cross-section_in_Mb_at_every_0.5_eV_from_528_eV": {"r²SCAN, whole hole": "0.00 0.00 0.00 0.00 0.00 0.01 0.04 0.13 0.26 0.40 0.56 0.81 1.09 1.00 0.75 0.75 0.84 0.76 0.63 0.58 0.49 0.44 0.47 0.44 0.43 0.51 0.63 0.69 0.69 0.66 0.63 0.60 0.53 0.43 0.37 0.36 0.38 0.39 0.39 0.40 0.39", "r²SCAN, half a hole": "0.00 0.00 0.00 0.00 0.00 0.02 0.06 0.15 0.28 0.39 0.45 0.65 0.95 0.96 0.83 0.95 1.09 0.94 0.82 0.72 0.58 0.58 0.54 0.47 0.49 0.57 0.67 0.76 0.78 0.77 0.77 0.76 0.65 0.53 0.48 0.47 0.47 0.46 0.46 0.46 0.45", "LAK, whole hole": "0.00 0.00 0.00 0.00 0.00 0.01 0.05 0.14 0.26 0.39 0.57 0.85 1.10 0.98 0.74 0.73 0.80 0.73 0.60 0.54 0.46 0.41 0.44 0.42 0.41 0.49 0.59 0.67 0.69 0.66 0.62 0.57 0.52 0.43 0.37 0.36 0.37 0.38 0.38 0.39 0.38"}, "peaks_in_eV_(and_Mb)": {"r²SCAN, whole hole": "534.1 (1.11), 536.0 (0.84), 539.1 (0.47), 541.7 (0.69)", "r²SCAN, half a hole": "534.2 (1.00), 536.0 (1.09), 541.9 (0.78)", "LAK, whole hole": "534.1 (1.11), 536.0 (0.80), 541.9 (0.69)"}, "edge_eV": {"r²SCAN, whole hole": 531.97, "r²SCAN, half a hole": 531.88, "LAK, whole hole": 531.97}, "mean_energy_eV": {"r²SCAN, whole hole": 539.06, "r²SCAN, half a hole": 539.35, "LAK, whole hole": 539.02}}, "absorption_with_the_defect": {"cross-section_in_Mb_at_every_0.5_eV_from_528_eV": {"r²SCAN, whole hole": "0.00 0.00 0.00 0.00 0.00 0.00 0.01 0.03 0.11 0.31 0.63 0.91 1.17 1.26 0.97 0.66 0.60 0.68 0.65 0.54 0.57 0.65 0.70 0.69 0.65 0.61 0.58 0.57 0.53 0.47 0.43 0.44 0.44 0.41 0.38 0.37 0.35 0.32 0.34 0.36 0.34", "r²SCAN, half a hole": "0.00 0.00 0.00 0.00 0.00 0.00 0.02 0.06 0.14 0.30 0.48 0.66 0.90 1.19 1.19 0.93 0.83 0.86 0.71 0.61 0.66 0.75 0.80 0.81 0.80 0.75 0.72 0.71 0.68 0.61 0.59 0.57 0.53 0.50 0.48 0.44 0.39 0.40 0.42 0.39 0.37", "LAK, whole hole": "0.00 0.00 0.00 0.00 0.00 0.00 0.01 0.04 0.13 0.34 0.66 0.93 1.18 1.23 0.92 0.63 0.58 0.63 0.59 0.51 0.53 0.60 0.67 0.68 0.64 0.58 0.55 0.55 0.52 0.47 0.43 0.43 0.43 0.39 0.37 0.36 0.34 0.32 0.33 0.34 0.33"}, "peaks_in_eV_(and_Mb)": {"r²SCAN, whole hole": "534.4 (1.27), 536.6 (0.69), 539.1 (0.70)", "r²SCAN, half a hole": "534.7 (1.24), 539.6 (0.81)", "LAK, whole hole": "534.3 (1.25), 536.6 (0.64), 539.3 (0.69)"}, "edge_eV": {"r²SCAN, whole hole": 532.39, "r²SCAN, half a hole": 532.37, "LAK, whole hole": 532.32}, "mean_energy_eV": {"r²SCAN, whole hole": 538.84, "r²SCAN, half a hole": 539.19, "LAK, whole hole": 538.78}}, "change_from_the_perfect_film_eV": {"edge": {"r²SCAN, whole hole": 0.42, "r²SCAN, half a hole": 0.49, "LAK, whole hole": 0.35}, "mean energy": {"r²SCAN, whole hole": -0.22, "r²SCAN, half a hole": -0.16, "LAK, whole hole": -0.24}}, "run_times": ["r²SCAN ground state, with core levels and field gradients, in VASP, 2 runs (179 to 180 atoms): 533 to 845 s each on 16 vCPUs (AMD EPYC).", "r²SCAN single point with a core hole, and its absorption at that density, in VASP, 2 runs (179 to 180 atoms): 1,972 to 2,563 s each on 16 vCPUs (AMD EPYC).", "r²SCAN single point with half a core hole, and its absorption at that density, in VASP, 2 runs (179 to 180 atoms): 1,815 to 2,808 s each on 16 vCPUs (AMD EPYC, Intel Xeon).", "LAK single point with a core hole, and its absorption at that density, in VASP, 2 runs (179 to 180 atoms): 2,463 to 3,157 s each on 16 vCPUs (Intel Xeon).", "LAK ground state, with core levels and field gradients, in VASP, 2 runs (179 to 180 atoms): 874 to 950 s each on 16 vCPUs (Intel Xeon)."]}